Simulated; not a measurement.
{"fragment": "HfHCl2", "formula": "HfHCl2", "face": "HfN(100)", "about": "Part of a network of reactions for the thermal atomic layer deposition of HfN on itself. The slab was cut from the crystal at rev-vdW-DF2's lattice (a = 4.529 Å), and is 6.9 Å thick, with its lowest 50% of atoms held and Hf and N outermost. In rev-vdW-DF2 it had the lowest surface energy of 6 endings with the film's own formula, of 6 low-index faces that aren't polar, each in its smallest cell. In rev-vdW-DF2's tests of this slab with Cl, CO and an adatom, a finer k-mesh than the energies' moved an energy of adsorption by up to 0.02 eV (1.1%), a wider cell (where the site was the same) by 0.01 eV (0.6%), and more held layers by 0.07 eV (3.0%), where the percentages are of those energies' mean size. Its low work function can bring the program's warning of density in the vacuum, but 7.5 Å more vacuum moved the energies of NH₃, NH₂ and Br by at most 0.001 eV (0.1% of their binding). Vibrations are taken on a rigid slab, so by the reduced mass the stretch of a bond to one of its N, other than H's, can be a quarter or more too low.", "method": "Plane-wave PAW DFT. rev-vdW-DF2 made the structures and vibrations, from starts that learned potentials proposed, and r²SCAN+rVV10, optB88-vdW and RPBE are single points on those structures. optB88-vdW is close kin to rev-vdW-DF2, so their agreement shows little, and RPBE has no dispersion, so it binds large fragments too weakly. A star marks what is adsorbed. Each fragment is alone in its cell on a clean face, where a film that grows is crowded and rough. Energies are electronic, with no zero-point energy unless they say so. The slab is Hf40N40, with its lowest 40 atoms held, in a cell of 1.03 nm² by 25 Å, with a dipole correction. Its k-mesh is 2×2 shifted for structures and 3×3 for energies, which are extrapolated from a Gaussian smearing of 0.2 eV. Each energy had a search for lower electronic states. rev-vdW-DF2's also tested for a magnet, and the other methods have spin only where it found one. Free molecules and solids were relaxed in rev-vdW-DF2 too, in cells and meshes of their own, and each method has one cutoff for them and the slab. Atoms count as bonded within 1.22 times the sum of their covalent radii plus 0.1 Å, and hollows of different stacking aren't told apart. Wavenumbers are with the slab held still, so by the reduced mass the stretch of a bond to one of its atoms is too low, by up to about half where that atom is much the lighter.", "search": "The learned potential PET-MAD relaxed 112 starts, which were made by docking it at random sites. It then tried 64 changes to the lowest. Another learned potential relaxed 144 more starts. DFT relaxed 3 of the proposed structures.", "known_errors": ["Against 9 binding energies of H, O and small molecules on Ru, Rh and Ir, derived from measurements, the mean absolute error was 0.33 eV (29% of the mean size) in rev-vdW-DF2, 0.49 (43%) in r²SCAN+rVV10, 0.33 (29%) in optB88-vdW and 0.29 (25%) in RPBE. In rev-vdW-DF2, all of them were too strong. RPBE's error is mostly that of NH₃ and two alkanes, which it binds too weakly or not at all. In rev-vdW-DF2, 7 differences between them of over 0.2 eV (0.61 on average) were 25% off, and 100% had the right sign. So rev-vdW-DF2 missed our pass mark (0.2 eV and 25%, with differences under 50% off and 85% right in sign). Trends between faces are barely tested. No measured case had a halogen, a precursor or a large ligand, or was on Mo or a compound.", "In all 26 whole reactions that were checked against tabulated enthalpies (of metal halides, carbonyls and RuO₄), all four methods put the way from the gaseous precursor to the film too far uphill, by a mean 1.6 to 1.9 eV a molecule (47% to 57% of the mean size). Their spread doesn't show this error, and how it's shared among the steps is unknown.", "A random 75 early fragments were searched again, about three times as hard and from another seed. In rev-vdW-DF2 that found a state over 0.1 eV lower (3% of a mean formation energy) in 6 of them, by at most 0.8 eV. The larger ones among them had had about 50 to 65 starts on PET-MAD, where later ones have 112."], "formation_energy_eV": {"reaction": "Hf(solid) + 2 HCl(g) → HfHCl2* + 0.5 H2(g)", "rev-vdW-DF2": -4.97, "r²SCAN+rVV10": -5.55, "optB88-vdW": -5.26, "RPBE": -3.94, "range": "1.61 eV, 33% of their mean size (0.58 eV without RPBE)", "signs": "agree"}, "in_rev-vdW-DF2": {"bonded": "Hf to 4 Hf and 1 N; Cl to 1 Hf (×2); H to 1 Hf", "bonds_to_the_slab_Å": {"Hf1–N(s)": [2.12], "Hf1–Hf(s)": [3.05, 3.15, 3.15, 3.23], "Cl2–Hf(s)": [2.67], "Cl3–Hf(s)": [2.68], "H4–Hf(s)": [2.0]}, "own_bonds_Å": {"Hf1–Cl2": 2.46, "Hf1–Cl3": 2.46, "Hf1–H4": 1.97}, "bader_charge_e": -0.56, "bader_charges_e": {"Hf1": 1.47, "Cl2": -0.72, "Cl3": -0.72, "H4": -0.59}, "work_function_eV": {"clean": 2.87, "with_it": 3.29}, "d_band_centre_of_the_bonded_atoms_when_clean_eV": 1.44, "largest_move_of_a_slab_atom_Å": 0.13, "wavenumbers_cm-1": "65 75 84 103 149 150 160 283 290 502 1060 1383", "poses_and_their_eV_above_it_on_the_structures_mesh": [["Hf to 4 Hf and 1 N; Cl to 1 Hf (×2); H to 1 Hf", 0.0], ["Hf to 4 Hf and 1 N; Cl to 1 Hf; H to 1 Hf", 0.39]], "structure_Å": "Hf1 0.00 0.00 2.10; Cl2 2.16 -1.04 2.63; Cl3 -2.13 1.09 2.63; H4 0.87 1.75 1.90; Hf(s) -2.03 1.13 -0.04; Hf(s) 1.08 2.17 -0.04; Hf(s) 2.12 -0.95 -0.04; Hf(s) -0.99 -1.97 -0.02; N(s) 0.06 0.12 -0.02"}, "run_times": ["a search for a fragment's poses with the learned potential PET-MAD (84 atoms): 341 s on 16 vCPUs (AMD EPYC).", "relaxations with a learned potential, and not DFT (84 atoms): 24 s on one shared H100.", "rev-vdW-DF2 relaxation of a slab, 4 runs (80 to 84 atoms): 41 to 404 s each on 16 vCPUs (AMD EPYC).", "rev-vdW-DF2 single point on a slab, with a search for lower electronic states, 3 runs (80 to 84 atoms): 50 to 641 s each on 16 vCPUs (AMD EPYC, Intel Xeon).", "r²SCAN+rVV10 single point on a slab, with a search for lower electronic states, 2 runs (80 to 84 atoms): 185 to 261 s each on 16 vCPUs (AMD EPYC).", "optB88-vdW single point on a slab, with a search for lower electronic states, 2 runs (80 to 84 atoms): 68 to 75 s each on 16 vCPUs (AMD EPYC).", "RPBE single point on a slab, with a search for lower electronic states, 2 runs (80 to 84 atoms): 60 to 66 s each on 16 vCPUs (AMD EPYC).", "rev-vdW-DF2 force constants of an adsorbate by finite differences in the DFT code (84 atoms): 514 s on 16 vCPUs (Intel Xeon)."]}